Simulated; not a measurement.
{"formula": "La5Si3", "space_group": "I4/mcm", "property": "relaxed structure and ground state", "method": {"name": "MS2", "program": "VASP 6.6.1", "in_general": "The crystal is relaxed with density functional theory in VASP, a plane-wave PAW code, using MS2, a meta-GGA functional, with spin. DFT starts from a learned potential's guess (PET-MAD or PET-OMat) where that lies near the starting structure, and from the starting structure too where the guess goes far. A few collinear magnetic orders are tried wherever a moment survives, and the relaxation keeps the starting symmetry unless such an order lowers it. All this is at 0 K, for perfectly ordered crystals, without zero-point energy, spin–orbit coupling, a Hubbard U or long-range dispersion forces. VASP gives the energies, forces and stresses, and our own optimiser moves the atoms and the cell, with the stress corrected for the finite cutoff. In our tests, runs on one structure settled in states up to 0.17 eV per atom apart, and volumes were up to 8% too small."}, "values": {"volume_Å3_per_atom": 27.33, "density_g_per_cm3": 5.92, "formation_energy_eV_per_atom": -0.584, "band_gap_eV": 0.0, "magnetic_order": "none"}, "structure": {"cell": {"a": 7.982, "c": 13.725}, "sites": [["La", "4c", 0, 0, 0], ["La", "16l", 0.1793, 0.6793, 0.1478], ["Si", "4a", 0, 0, 0.25], ["Si", "8h", 0.3875, 0.8875, 0]], "relaxed_in": "MS2", "starting_structure": "a measured one from the Crystallography Open Database", "before_relaxation": {"space_group": "I4/mcm", "cell": {"a": 7.976, "c": 14.107}, "sites": [["La", "4c", 0, 0, 0], ["La", "16l", 0.1769, 0.6769, 0.1466], ["Si", "4a", 0, 0, 0.25], ["Si", "8h", 0.3865, 0.8865, 0]]}}, "measured": ["Measured at an unlisted temperature: a = 7.976 Å and c = 14.107 Å (Gout et al., Journal of Alloys and Compounds 338, 153, 2002; COD 1531377). The relaxed volume is 2.6% smaller. In the measured cell, the relaxed fractional coordinates put every atom within 0.04 Å of its measured place."], "notes_on_the_results": {"notes": ["Relaxed La₅Si₃: space group I4/mcm, 16 atoms in the primitive cell, 27.33 Å³ per atom, 5.92 g/cm³", "Neighbours: La1 has 6 Si (4 at 3.22 and 2 at 3.43 Å) and 8 La at 3.57 Å. La2 has 5 Si (1 at 3.11, 2 at 3.13 and 2 at 3.25 Å) and 11 La (3 at 3.23 to 3.57 and 8 at 4.01 to 4.15 Å). Si1 has 10 La (8 at 3.25 and 2 at 3.43 Å). Si2 has 1 Si at 2.54 Å and 8 La (2 at 3.11, 4 at 3.13 and 2 at 3.22 Å).", "Formation energy: −0.584 eV per atom, from double hcp La (space group P6_3/mmc) and Si (space group Fd-3m).", "Magnetism: no moments. No lower state came from starting with parallel or opposed spins.", "Band gap (MS2): none, so it is a metal. The density of states at the Fermi level, averaged over about 0.1 eV, is 0.94 per eV per atom."]}, "run_times": {"this_calculation": ["VASP, MS2 single point, 5 runs (16 atoms, light settings): from 4.5 min (4×4×4 k-mesh) to 13 min (75 k-points, spin-polarised) on 4 vCPUs, summing to 44 min.", "VASP, MS2 single point, 5 runs: from 5.3 min (16 atoms, 75 k-points, spin-polarised, light settings) to 24 min (32 atoms, 32 k-points, spin-polarised, light settings) on 16 vCPUs (AMD EPYC), summing to 48 min.", "The learned potential PET-OMat, finite-difference Hessian to precondition DFT's relaxation (16 atoms): 8 s on 4 vCPUs (Intel Xeon).", "VASP, MS2 relaxation (16 atoms, 75 k-points, 4 steps): 7.9 min on 16 vCPUs (AMD EPYC).", "VASP, MS2 single point with band energies (16 atoms, 5×5×5 k-mesh, bands at 49 k-points): 12 min on 16 vCPUs (AMD EPYC).", "Together these used 21 vCPU-hours."]}}